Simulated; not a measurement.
{"formula": "Na3PaGe2S6", "space_group": "C2/m", "property": "relaxed structure and formation energy", "method": {"name": "r²SCAN", "program": "dft", "known_error": "On compounds of Pa to Cm in our tests, with or without rVV10, it missed over 50 measured formation enthalpies by 0.07 to 0.08 eV per atom and 147 volumes by 2.2% on average. Its competing phases and elements may have used any of our builds. Put on one zero, their energies agreed within 0.13 meV per atom in nine of ten, but about one magnetic run in fifty ended in another state."}, "notes": ["A learned potential took the relaxation's first steps, and DFT finished it. No distortion of lower symmetry was looked for, except any that an order of spins or orbitals brings, so the crystal may be unstable against one.", "The values with spin–orbit coupling rest on a further run, with no atom moved. All the others leave it out. With Pa to Cm we haven't tested the coupling's effect on the formation energy against measurement, and it can differ much between functionals and between programs.", "The hull is built from a list of measured and predicted phases of these elements, in the same method. Most of those were relaxed by a learned potential and then loosely by DFT, which in a few left the potential's cell as it was.", "In our tests the cohesive energies of Th to Cm missed by up to 1 eV per atom.", "A label such as Na1 counts that element's sites, in the structure's order.", "Our list of phases has no other structure of this formula, so none was compared.", "Few compounds of Pa have been made, so a missing competing phase is likelier than usual.", "Protactinium has no stable isotope, so this crystal is radioactive.", "The gap in r²SCAN is typically 20 to 30% too narrow, by our tests.", "With spin–orbit coupling a gap in r²SCAN is usually too narrow, so it needn't be nearer the real one than the gap without."], "values": {"formation_energy_eV_per_atom": -1.189, "energy_above_hull_meV_per_atom": 47, "cohesive_energy_eV_per_atom": 4.11, "band_gap_eV": 1.45, "gap_is_direct": false, "least_direct_gap_eV": 1.5, "density_g_per_cm3": 4.01, "volume_Å3_per_atom": 22.02, "magnetic_order": "none", "formation_energy_with_spin_orbit_eV_per_atom": -1.194, "band_gap_with_spin_orbit_eV": 1.29, "least_direct_gap_with_spin_orbit_eV": 1.33, "dimensions_of_bonding": 3, "is_polar": false, "nearest_neighbours_Å": {"Pa–S": 2.65, "Ge–S": 2.71, "Na–S": 2.88}, "neighbours": {"Na1": "6 S (4 at 2.88 and 2 at 2.95 Å) [NaS₆ octahedron, angles 84 to 96°]", "Na2": "6 S (2 at 2.89, 2 at 2.91 and 2 at 2.94 Å) [NaS₆ octahedron, angles 83 to 96°]", "Pa": "6 S (4 at 2.65 and 2 at 2.66 Å) [PaS₆ octahedron, angles 87 to 93°]", "Ge": "6 S (2 at 2.71, 2 at 2.73 and 2 at 2.75 Å) [GeS₆ octahedron, angles 83 to 95°]", "S1": "1 Pa at 2.66 Å, 2 Ge at 2.71 Å and 3 Na (2 at 2.94 and 1 at 2.95 Å)", "S2": "1 Pa at 2.65 Å, 2 Ge at 2.73 and 2.75 Å and 3 Na (1 at 2.88, 1 at 2.89 and 1 at 2.91 Å)"}, "shortest_distances_of_other_pairs_Å": {"Na–Na": 3.89, "Ge–Ge": 3.91, "Na–Ge": 3.94, "Pa–Ge": 3.95, "Na–Pa": 3.97}, "lowest_mixture_of_other_formulas": [{"formula": "Na2Ge2S5", "space_group": "Pna2_1", "share_of_atoms": 0.395, "formation_energy_eV_per_atom": -0.816, "structure_is_by_analogy": true}, {"formula": "Na3PaS4", "space_group": "P2/c", "share_of_atoms": 0.386, "formation_energy_eV_per_atom": -1.7, "structure_is_by_analogy": true}, {"formula": "NaPa2S5", "space_group": "P2_1/c", "share_of_atoms": 0.14, "formation_energy_eV_per_atom": -1.835, "structure_is_by_analogy": true}, {"formula": "Ge", "share_of_atoms": 0.079}], "energy_above_that_mixture_meV_per_atom": 47}, "structure": {"cell": {"a": 6.861, "b": 11.884, "c": 6.871, "beta": 109.41}, "sites": [["Na", "2a", 0, 0, 0], ["Na", "4g", 0, 0.3274, 0], ["Pa", "2d", 0, 0.5, 0.5], ["Ge", "4h", 0, 0.1645, 0.5], ["S", "4i", 0.2483, 0, 0.7218], ["S", "8j", 0.237, 0.3381, 0.7229]], "relaxed_in": "r²SCAN", "before_relaxation": {"source": "a calculated one from the Alexandria database", "space_group": "C2/m", "cell": {"a": 6.897, "b": 11.947, "c": 6.923, "beta": 109.37}, "sites": [["Na", "2a", 0, 0, 0], ["Na", "4g", 0, 0.3277, 0], ["Pa", "2d", 0, 0.5, 0.5], ["Ge", "4h", 0, 0.1651, 0.5], ["S", "4i", 0.2491, 0, 0.7201], ["S", "8j", 0.2358, 0.3383, 0.7212]]}}, "notes_on_the_results": {"notes": ["Through its 6 S, each Na shares edges with 6 Na, 2 Pa and 4 Ge, and corners with 2 Pa and 4 Ge. Through its 6 S, Pa shares edges with 6 Na and 6 Ge, and corners with 6 Na. Through its 6 S, Ge shares edges with 6 Na, 3 Pa and 3 Ge, and corners with 6 Na.", "The formation energy is relative to bcc Na, tetragonal Pa, diamond Ge and orthorhombic S₈.", "The Na₂Ge₂S₅ in the mixture lies 7 meV per atom below a measured form, which is in space group Cmcm (COD 1538474).", "No moments survive from a start with parallel spins.", "The band gap is indirect, from a point near k = (0.05, 0, 0.24) to the zone-boundary point k = (0, 1, 0.5). The least direct gap lies at the zone-boundary point k = (0, 0, 0.5). Here k is in the reciprocal axes of the conventional cell."]}, "run_times": {"relaxation_and_ground_state": ["The learned potential PET-MAD, first guess at the structure, which DFT may not use (12 atoms): 11 s on 4 vCPUs (Intel Xeon).", "r²SCAN single point, 2 runs (12 atoms): 6 s (3×3×3 k-mesh) and 14 s (32 k-points, spin-polarised) on 4 vCPUs (Intel Xeon).", "r²SCAN relaxation (12 atoms, 32 k-points, 8 steps): 23 s on 4 vCPUs (Intel Xeon).", "r²SCAN relaxation (12 atoms, 160 k-points, 2 steps): 10 s on 16 vCPUs (AMD EPYC).", "r²SCAN single point with band energies (12 atoms, 32 k-points, bands at 69 k-points): 6 s on 16 vCPUs (AMD EPYC).", "r²SCAN single point with band energies (12 atoms, 32 k-points, bands at 24 k-points): 12 s on 4 vCPUs (AMD EPYC).", "r²SCAN+SOC single point with band energies, 2 runs (12 atoms, 3×3×3 k-mesh): 8 s (with a search for the band edges over many further k-points) and 18 s (bands at 8 k-points) on 16 vCPUs (Intel Xeon).", "Together these used 16 vCPU-minutes."]}}